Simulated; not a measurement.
{"formula": "SrTi2O5", "space_group": "Cmcm", "property": "band gap under pressure", "method": {"name": "r²SCAN, from cells of slightly less and more volume with the shape and atoms relaxed, at 0 K", "program": "dft", "known_error": "In our tests of r²SCAN on nine mostly stiff crystals without moments, the gap's dE/d ln V was on average 1.0 eV from the measured one and its dE/dP 7 meV per GPa, though a soft crystal's error per GPa can be many times that."}, "notes": ["The remaining notes are on the crystal's structure and ground state.", "The gap in r²SCAN is typically 20 to 30% too narrow, by our tests."], "caution": "Some of these results are doubtful; see the notes after them.", "structure": {"cell": {"a": 3.873, "b": 10.052, "c": 10.027}, "sites": [["Sr", "4c", 0, 0.0734, 0.25], ["Ti", "8f", 0, 0.3614, 0.059], ["O", "4c", 0, 0.3181, 0.25], ["O", "8f", 0, 0.1734, 0.5327], ["O", "8f", 0, 0.4581, 0.6104]], "relaxed_in": "r²SCAN", "starting_structure": "a calculated one from the Alexandria database"}, "values": {"gap_slope_with_pressure_meV_per_GPa": null, "gap_slope_with_log_volume_eV": null, "least_direct_gap_slope_with_log_volume_eV": null, "hydrostatic_bulk_modulus_GPa": 127}, "ground_state": {"method": "r²SCAN", "program": "dft", "energy_above_hull_meV_per_atom": 65, "band_gap_eV": 2.75, "magnetic_order": "none"}, "notes_on_the_results": {"notes": ["With 2% less and more volume (steps of 0.02 in ln V), and the shape and atoms relaxed, the pressure changes by +2.50 and −2.59 GPa, which is a bulk modulus of 127 GPa. Each 1% of volume changes a by −0.24%, b by 0.96% and c by 0.27%.", "The r²SCAN gap changes by −48 meV when squeezed and by +22 meV when stretched. Those make no single slope. The squeezed side alone gives a dE/d ln V of 2.41 eV and the stretched side 1.10, and neither counts as a result.", "The least direct gap changes by −65 meV when squeezed and by +5 meV when stretched. Those make no single slope. The squeezed side alone gives a dE/d ln V of 3.25 eV and the stretched side 0.26, and neither counts as a result.", "The remaining notes are on the crystal's structure and ground state.", "Another structure of this formula, one built by analogy with a form of BaTi₂O₅, in space group C2, lies 53 meV per atom below the crystal."]}, "run_times": {"this_property": ["r²SCAN relaxation in a fixed cell, 8 runs (16 atoms, 192 k-points): from 10 s (2 steps) to 25 s (6 steps) on 16 vCPUs (AMD EPYC), summing to 2.6 min.", "r²SCAN single point with band energies, 3 runs (16 atoms, 48 k-points, bands at 28 k-points): 12 to 13 s each on 4 vCPUs (AMD EPYC), summing to 38 s.", "Together these used 44 vCPU-minutes."]}}